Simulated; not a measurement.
{"film": "amorphous In₂O₃", "defect": "an oxygen vacancy", "method": "Plane-wave PAW DFT in VASP 6.6.1, with the potentials In_d, Ga_d_GW, Zn, O and H, at 450 eV, in a periodic amorphous cell of about 72 metal atoms, made self-consistent at the one k-point (¼, ¼, ¼). Each run begins with a rough one in PBEsol, which in a charged cell gives a BRMIX warning, as it starts from neutral atoms. Every run is a single point at a structure that r²SCAN relaxed in our DFT code, in a cell that a learned potential had quenched. A defect's structure is a minimum from a search about one site. It needn't be the lowest there, nor its charge the stable one. The cell has one defect for about 100 O, and a uniform background cancels any charge. Its O are matched to the perfect film's by the least movement, which also names any vacant site, and a distance from the defect is from the nearest of that site and its H. The O K edge is the absorption of X-rays by one O's 1s electron, in the dipole approximation, as the mean of three polarisations. The cell is made self-consistent, without spin, with a whole 1s electron or half of one taken from that O and from the cell, in the meta-GGA r²SCAN or LAK. With that density held, the empty levels are found at four special k-points. A line's energy is its level, plus the cost in total energy of the whole hole in the same functional, plus one constant for each method, which puts crystalline ZnO's highest peak at 537.6 eV, the median of seven published spectra, which span 1.1 eV. Lines are Gaussians, 1 eV wide at half height, and there are no vibrations or excitations of a second electron. Everything is for 528 to 548 eV. The edge is where the cross-section first reaches 0.25 Mb, the mean energy is weighted by it, and a peak is a maximum that stands out by 3% of the highest. An initial-state shift is the depth of r²SCAN's 1s level with no hole, less the mean in the perfect cell. For that, the levels of the half of the atoms that lie furthest from the defect are aligned with the perfect cell's. The O is the hydroxyl's, or at a vacancy the one within 4 Å whose level the vacancy changes most, up or down. It's compared with the O at the same site of the perfect film. A film's spectrum would be the mean over all its O. The initial-state shifts aren't corrected for the charged defect's periodic images or background. In, Ga and Zn count as bonded to O within 2.65, 2.35 and 2.5 Å, and to H within 2.45, 2.2 and 2.25, and H to O within 1.3.", "film's_making": "The film is modelled by 7 cubic, periodic and stoichiometric cells of 180 atoms, with no surface and no hydrogen of their own. A learned potential cooled each from a melt, at 30 K/ps from 1,900 to 700 K, at no pressure. Most compositions were cooled more slowly, but those like this one then tend to crystallise. 5 more of this film's cells were dropped for beginning to crystallise. r²SCAN relaxed the cells to zero pressure, though a cube keeps a shear stress of about 1 GPa, and aged them: it put a vacancy (neutral, and +2) or a proton at each O, or a hydride beside each metal atom, relaxed, undid that and relaxed again, and kept any form that was over 0.04 eV lower with no O–O or metal–metal bond. A wider search can still find lower ones. A sputtered or ALD film isn't made so, and its structure may differ.", "known_errors": "At three sites in r²SCAN with a whole hole, a 3×3×3 mesh in place of the four k-points changed the cross-section by 1% on average, and moved the edge and peaks by at most 0.1 eV, though a faint peak can come or go. No larger cell was tried, and no second code has repeated a spectrum.", "lab_check": "Six measured peaks of crystalline β-Ga₂O₃, In₂O₃ and Mg(OH)₂ were compared with our nearest ones. On the scale that we had fixed beforehand, from the highest peaks of ZnO and MgO, r²SCAN's with a whole hole were 1.0 eV off on average, or 30% of the peaks' spacing, which misses our bar of 15%. That matched different peaks of MgO, so after seeing the spectra we set the scale here on ZnO alone. On it the miss is 0.5 eV (15%) with a whole hole in either functional, which is no fresh test. Half a hole does as well on the oxides, but gives no separate first peak in the hydroxide. The heights weren't checked, and we found no measured spectrum of a film like these or of a defect.", "series": "O K edges: oxygen vacancies in amorphous In₂O₃", "cell": {"name": "cell 2, site 110", "atoms_with_no_defect": "In72 O108", "side_Å": 13.55, "film's_density_g/cm³": 6.77}, "charge": "+2", "metals_about_the_vacant_site_in_the_perfect_film": "In3", "atoms_within_4_Å_of_the_defect_or_described_below,_by_their_numbers_in_this_cell,_xyz_in_Å": "the vacant site: 0.00 0.00 0.00; O 156: 0.55 1.18 -1.55; In 51: 1.27 0.76 1.55; In 15: -0.14 -0.69 -2.44; O 122: 1.62 -1.37 1.97; O 132: -2.93 -0.24 0.45; O 177: -0.28 0.44 3.00; O 163: 2.64 1.70 0.16; O 105: -1.54 -2.13 -1.76; O 100: -1.87 0.66 -2.59; O 77: -1.32 -2.23 2.03; In 54: -1.38 -3.04 0.15; O 164: 0.61 -3.27 -0.30; In 67: -1.08 2.58 -1.87; In 34: -2.36 0.21 2.61; O 98: 0.94 2.92 1.83; O 79: -2.49 2.38 1.70; In 60: -3.21 -0.86 -1.96; O 162: -0.32 3.94 -0.48; In 53: 1.75 3.58 -0.17", "about_this_form": ["The film doesn't go back once this defect is undone, so its changes include a lasting rearrangement."], "O": "atom 177", "is": "the most changed O within 4 Å", "neighbours_(and_how_many_O_each_metal_has)": "In at 2.13 Å (6 O), In at 2.15 Å (5 O), In at 2.18 Å (6 O), In at 2.43 Å (5 O)", "from_the_defect_Å": 3.04, "in_the_perfect_film": "In at 2.18 Å (7 O), In at 2.18 Å (6 O), In at 2.26 Å (5 O), In at 2.28 Å (6 O)", "moved_from_there_Å": 0.26, "initial-state_shift_in_r²SCAN_eV": 0.53, "of_which_the_change_from_the_perfect_film_eV": 0.71, "absorption_in_the_perfect_film": {"cross-section_in_Mb_at_every_0.5_eV_from_528_eV": {"r²SCAN, whole hole": "0.00 0.00 0.00 0.00 0.01 0.04 0.12 0.25 0.49 0.83 1.07 0.99 0.70 0.50 0.41 0.50 0.73 0.92 0.96 0.90 0.79 0.71 0.65 0.58 0.58 0.60 0.53 0.43 0.35 0.31 0.31 0.31 0.30 0.28 0.26 0.27 0.30 0.33 0.33 0.33 0.33", "r²SCAN, half a hole": "0.00 0.00 0.00 0.02 0.04 0.09 0.18 0.31 0.53 0.84 1.11 1.05 0.77 0.52 0.45 0.58 0.81 1.00 1.08 1.06 1.00 0.93 0.80 0.75 0.81 0.81 0.69 0.53 0.44 0.41 0.41 0.39 0.36 0.32 0.30 0.33 0.35 0.37 0.38 0.37 0.36", "LAK, whole hole": "0.00 0.00 0.00 0.00 0.01 0.05 0.12 0.25 0.48 0.80 1.02 0.96 0.70 0.51 0.43 0.52 0.74 0.88 0.89 0.84 0.74 0.67 0.62 0.56 0.55 0.57 0.53 0.44 0.37 0.32 0.31 0.31 0.30 0.27 0.26 0.28 0.31 0.32 0.33 0.33 0.32"}, "peaks_in_eV_(and_Mb)": {"r²SCAN, whole hole": "533.1 (1.09), 536.9 (0.96)", "r²SCAN, half a hole": "533.1 (1.13), 537.1 (1.09), 540.2 (0.83)", "LAK, whole hole": "533.1 (1.04), 536.8 (0.90)"}, "edge_eV": {"r²SCAN, whole hole": 531.49, "r²SCAN, half a hole": 531.32, "LAK, whole hole": 531.49}, "mean_energy_eV": {"r²SCAN, whole hole": 538.15, "r²SCAN, half a hole": 538.3, "LAK, whole hole": 538.17}}, "absorption_with_the_defect": {"cross-section_in_Mb_at_every_0.5_eV_from_528_eV": {"r²SCAN, whole hole": "0.00 0.00 0.00 0.01 0.04 0.14 0.28 0.43 0.59 0.78 0.94 0.94 0.69 0.44 0.38 0.42 0.49 0.59 0.72 0.82 0.88 0.85 0.79 0.74 0.63 0.53 0.48 0.47 0.43 0.36 0.31 0.27 0.25 0.27 0.29 0.30 0.32 0.35 0.33 0.31 0.31", "r²SCAN, half a hole": "0.00 0.00 0.00 0.03 0.09 0.22 0.38 0.53 0.68 0.80 0.98 1.09 0.80 0.53 0.45 0.49 0.57 0.63 0.73 0.87 1.00 1.02 1.01 0.92 0.80 0.73 0.70 0.65 0.53 0.43 0.36 0.32 0.31 0.32 0.34 0.35 0.38 0.38 0.35 0.34 0.34", "LAK, whole hole": "0.00 0.00 0.00 0.02 0.08 0.18 0.29 0.41 0.57 0.75 0.89 0.89 0.66 0.43 0.39 0.42 0.49 0.59 0.69 0.77 0.82 0.81 0.76 0.70 0.60 0.51 0.46 0.46 0.43 0.37 0.31 0.27 0.25 0.27 0.29 0.30 0.33 0.34 0.32 0.30 0.31"}, "peaks_in_eV_(and_Mb)": {"r²SCAN, whole hole": "533.2 (0.97), 538.1 (0.88), 546.6 (0.35)", "r²SCAN, half a hole": "533.4 (1.10), 538.7 (1.02), 546.2 (0.39)", "LAK, whole hole": "533.2 (0.92), 538.1 (0.83), 546.4 (0.34)"}, "edge_eV": {"r²SCAN, whole hole": 530.91, "r²SCAN, half a hole": 530.6, "LAK, whole hole": 530.81}, "mean_energy_eV": {"r²SCAN, whole hole": 538.14, "r²SCAN, half a hole": 538.19, "LAK, whole hole": 538.14}}, "change_from_the_perfect_film_eV": {"edge": {"r²SCAN, whole hole": -0.58, "r²SCAN, half a hole": -0.71, "LAK, whole hole": -0.68}, "mean energy": {"r²SCAN, whole hole": -0.01, "r²SCAN, half a hole": -0.11, "LAK, whole hole": -0.03}}, "run_times": ["r²SCAN ground state, with core levels and field gradients, in VASP, 2 runs (179 to 180 atoms): 587 to 688 s each on 16 vCPUs (AMD EPYC).", "r²SCAN single point with a core hole, and its absorption at that density, in VASP, 2 runs (179 to 180 atoms): 1,827 to 3,026 s each on 16 vCPUs (AMD EPYC, Intel Xeon).", "r²SCAN single point with half a core hole, and its absorption at that density, in VASP, 2 runs (179 to 180 atoms): 1,450 to 1,978 s each on 16 vCPUs (AMD EPYC, Intel Xeon).", "LAK single point with a core hole, and its absorption at that density, in VASP, 2 runs (179 to 180 atoms): 1,855 to 2,343 s each on 16 vCPUs (AMD EPYC, Intel Xeon).", "LAK ground state, with core levels and field gradients, in VASP, 2 runs (179 to 180 atoms): 772 to 774 s each on 16 vCPUs (AMD EPYC, Intel Xeon)."]}